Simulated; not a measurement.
{"formula": "SrYPt2Zn2", "space_group": "P-3m1", "property": "optical response and colour of a metal", "method": {"name": "r²SCAN", "program": "dft", "known_error": "In our tests on 21 metals, its reflectance near 633 nm missed the measured one by 4 percentage points in the median, but by 19 to 28 in copper, TiN and AuAl₂, and in an earlier test by 38 in VN."}, "notes": ["The spectrum is that of independent particles, without local fields or spin–orbit coupling. The free electrons' damping isn't calculated, but taken as 0.1 eV. The transitions between bands are smeared by 0.1 eV, and their lifetimes, which would smooth peaks and dips, are left out.", "A reflectance is a flat surface's at normal incidence, and the colour is that of its mirror reflection in daylight. They and ε are means over polarisations. The film is free-standing and has that mean ε, and the sunlight is AM1.5G. The sphere is far smaller than the wavelength, and a value for a range is a mean over photon energy. The dip is the lowest clear local minimum from 390 to 750 nm, and its place is only rough.", "The lowest plasmon is taken as the first energy at which ε₁ rises through zero with an ε₂ under 2, or under 5 if that zero is sharp. The strongest peak of energy loss can lie far higher. Over 8 eV ε₁ often grazes zero, so the plasmon can be many eV wide, and another zero could have counted. Its energy hasn't been tested against measurement."], "values": {"unscreened_plasma_energy_of_free_electrons_eV": 4.82, "least_unscreened_plasma_energy_over_polarisations_eV": 3.07, "polarisation_of_plasmon_and_onset": "across c", "lowest_plasmon_eV": 11.97, "interband_onset_eV": null, "reflectance_percent": {"450 nm": 44, "550 nm": 59, "633 nm": 60, "650 nm": 59}, "permittivity_at_633_nm": {"ε1": -7.8, "ε2": 17}, "dip_in_reflectance": {"wavelength_nm": 430, "reflectance_percent": 43}, "interband_ε2": {"0.5 eV": 40, "0.75 eV": 20, "1 eV": 18, "1.25 eV": 16, "1.5 eV": 18, "2 eV": 15, "3 eV": 9.4, "5 eV": 3.9}, "plasmonic_quality_−ε1/ε2_at_633_nm": 0.46, "colour_CIELAB": {"L*": 81, "a*": -2, "b*": 12, "C*": 13}, "sunlight_absorbed_by_an_opaque_piece_percent": 41, "daylight_through_a_10_nm_film_percent": 36, "width_of_hyperbolic_range_eV": 0.0, "absorption_of_a_small_sphere_in_water_um2_per_um3": {"400 to 700 nm": 22, "700 to 1350 nm": 6.3}, "mean_interband_ε2_from_800_to_2500_nm": 20}, "structure": {"cell": {"a": 4.39, "c": 7.838}, "sites": [["Sr", "1a", 0, 0, 0], ["Y", "1b", 0, 0, 0.5], ["Pt", "2d", "1/3", "2/3", 0.2905], ["Zn", "2d", "1/3", "2/3", 0.7194]], "relaxed_in": "r²SCAN", "starting_structure": "a calculated one from the Alexandria database"}, "ground_state": {"method": "r²SCAN", "program": "dft", "energy_above_hull_meV_per_atom": 21, "magnetic_order": "none"}, "notes_on_the_results": {"notes": ["The free electrons' plasma energy is 4.82 eV (5.5 across c and 3.1 along c). The plasmon is given for light polarised across c, where the crystal conducts best. That polarisation's ε₁ first rises through zero at 8.07 eV, but with an ε₂ of 2.3 that is too damped to count as a plasmon. With such a loss a zero counts only if its width is under a fifth of its energy, and this one's width is 4.29 eV. The lowest zero that is sharp, or has little loss, is the plasmon at 11.97 eV. By axis, the lowest plasmons are: none under 8 eV across c and 6.94 eV (a zero at 1.02 eV is too damped) along c.", "Up to 8 eV, the mean ε₂ of the transitions between bands has a local peak of 10 at 3.4 eV. For light polarised across c, the ε₂ of the transitions between bands is already over 1 at 0.3 eV, the lowest energy that is looked at, so no onset is given. A clear window, in which it stays under 1 just above the plasmon, is looked for only where the plasmon lies under 5 eV.", "At 633 nm, by axis, ε is −14 + 19i across c and 4.0 + 13i along c. Depending on the polarisation, it reflects 69% across c and 42% along c, a contrast of 27 points.", "Between 0.5 and 5 eV, a small sphere of it in water absorbs with its most prominent peak at 4.60 eV, where its cross-section for each volume is 112 μm² per μm³ and ε is −2.2 + 3.6i for the polarisation that absorbs most. The sphere's plasmon needs ε₁ near −3.5 and a small ε₂.", "From 1.02 eV to 3.35 eV, ε₁ is negative for one polarisation and positive for another, and that is the widest of several such stretches. But to count as hyperbolic it has to be larger in size than ε₂ in both, and no such range is 0.05 eV wide. Within that stretch it comes nearest at 2.48 eV, where ε is −6.9 + 7.4i across c and 5.6 + 9.9i along c."]}, "run_times": {"this_property": ["r²SCAN single point with independent-particle optics (6 atoms, 576 k-points, 100 bands, k·p interpolation between the k-points): 70 s on 4 vCPUs (AMD EPYC)."]}}